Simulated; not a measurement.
{"formula": "Mg4ZnIn7", "space_group": "P-3m1", "property": "electric field gradients and quadrupole couplings", "method": {"name": "r²SCAN", "program": "dft", "known_error": "In our tests on 74 crystals, 83 quadrupole couplings of various elements lay typically 10% from the measured ones, and within 25% four times in five, though small ones can be far off."}, "notes": ["The gradients are for atoms at rest. Vzz is the tensor's principal value of largest size. A coupling is the size of eQVzz/h, for the isotope's tabulated quadrupole moment Q (Stone, IAEA, INDC(NDS)-0833, 2021). A site's number counts its element's sites in the structure's order.", "Spin–orbit coupling is left out, which can move the gradients at and beside In. In our tests it moved some heavy elements' by next to nothing, and Bi's in Bi₂Se₃ by over half."], "caution": "Some of these results are doubtful; see the notes after them.", "values": {"sites": {"Mg1": {"Vzz_1e21_V_per_m2": -0.43, "asymmetry": 0.0, "isotope": "25Mg", "quadrupole_coupling_size_MHz": 2.09, "highest_NQR_line_MHz": 0.628}, "Mg2": {"Vzz_1e21_V_per_m2": -0.38, "asymmetry": 0.0, "isotope": "25Mg", "quadrupole_coupling_size_MHz": 1.83, "highest_NQR_line_MHz": 0.55}, "Zn": {"Vzz_1e21_V_per_m2": -3.75, "asymmetry": 0.0, "isotope": "67Zn", "quadrupole_coupling_size_MHz": 11.1, "highest_NQR_line_MHz": 3.32}, "In1": {"Vzz_1e21_V_per_m2": -14.6, "asymmetry": 0.0, "Vzz_axis": "along c", "isotope": "115In", "quadrupole_coupling_size_MHz": 272, "highest_NQR_line_MHz": 45.3}, "In2": {"Vzz_1e21_V_per_m2": -9.18, "asymmetry": 0.0, "Vzz_axis": "along c", "isotope": "115In", "quadrupole_coupling_size_MHz": 171, "highest_NQR_line_MHz": 28.6}, "In3": {"Vzz_1e21_V_per_m2": -8.85, "asymmetry": 0.0, "Vzz_axis": "along c", "isotope": "115In", "quadrupole_coupling_size_MHz": 165, "highest_NQR_line_MHz": 27.5}, "In4": {"Vzz_1e21_V_per_m2": -12.5, "asymmetry": 0.0, "Vzz_axis": "along c", "isotope": "115In", "quadrupole_coupling_size_MHz": 233, "highest_NQR_line_MHz": 38.8}}}, "structure": {"cell": {"a": 3.387, "c": 28.048}, "sites": [["Mg", "2d", "1/3", "2/3", 0.1591], ["Mg", "2d", "1/3", "2/3", 0.4164], ["Zn", "1a", 0, 0, 0], ["In", "1b", 0, 0, 0.5], ["In", "2c", 0, 0, 0.2439], ["In", "2d", "1/3", "2/3", 0.6685], ["In", "2d", "1/3", "2/3", 0.9256]], "relaxed_in": "r²SCAN", "starting_structure": "a calculated one from the Alexandria database"}, "ground_state": {"method": "r²SCAN", "program": "dft", "energy_above_hull_meV_per_atom": 62, "magnetic_order": "none"}, "notes_on_the_results": {"notes": ["By Löwdin's projections, In1's p orbital along the axis of Vzz holds 1.27 electrons, and the two across it 0.72 each on average; In2's p orbital along the axis of Vzz holds 0.92 electrons, and the two across it 0.64 each on average; In4's p orbital along the axis of Vzz holds 1.17 electrons, and the two across it 0.71 each on average. These counts move charge from anions to cations, so they compare only between sites with like neighbours, and to about 0.03 electron. In our tests such counts followed large changes of a gradient, but not always those of about 10%.", "At Mg1, Mg2 and Zn, a coarser mesh of k-points may change the gradient by up to a quarter, or by 0.04 × 10²¹ V/m² where it is small."]}, "run_times": {"this_property": ["r²SCAN single point with electric field gradients, 2 runs (12 atoms): 12 s (441 k-points) and 15 s (900 k-points) on 16 vCPUs (AMD EPYC).", "r²SCAN single point (12 atoms, 441 k-points): 13 s on 16 vCPUs (AMD EPYC).", "Together these used 11 vCPU-minutes."]}}